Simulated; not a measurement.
{"material": "amorphous SiO₂/largely crystalline HfO₂ with an oxide layer of 75% Na and 25% Dy", "family": "dipole layers between amorphous silica and largely crystalline hafnia", "design": {"dopant": "Na", "codopant": "Dy", "share": 25}, "added_cations_1e14_per_cm2": {"Dy": 1.81, "Na": 5.44}, "method": "Learned potentials made this structure. NEP89 quenched the two films, and PET-MAD relaxed them, and then, with every mass set to 25 u, melted the middle of the stack at 5000 K, held it at 3200 K for 4.5 ps, cooled it to 1400 K in 9 ps and then to 100 K, and relaxed it. r²SCAN in our DFT code at 500 eV (PAW, Γ point, dipole correction) then relaxed it for up to 12 steps, towards 0.12 eV/Å. Atoms tagged 0 stayed where the potentials put them, and those tagged 2 moved as one body. The undoped stacks' and crystalline oxides' values were calculated beforehand in our DFT code, with the same PAW files. A threshold shift is the vacuum step of a blank, which is the same stack with a layer of HfO₂, less this stack's. The learned potential is poor for open 4f shells, so it melted Y in place of Dy, and only the DFT relaxation tells the two apart. There Dy is trivalent, with its 4f electrons held in the core, so their levels are left out of the gap.", "check_against_measurements": "This method missed its check: for six elements, differences between mean shifts were 0.32 V off, where 0.25 was allowed and predicting no change gives 0.44. That supports a large change's direction, and not its size. The other quantities are unchecked. Measured with Dy alone, in other stacks: about −0.25 V from a 1 nm cap, of which an unknown share reached the interface (Van Elshocht et al., Journal of Vacuum Science and Technology B 27, 209, 2009). No measured shift was compared for Na.", "limits": "There is no silicon channel, gate metal or fixed charge, and the layer was put at the interface by hand. The potentials have no explicit long-range electrostatics. PET-MAD's energies favour large dipoles more than r²SCAN's do, so it probably exaggerates differences between layers. The slab's free faces can set its gap. The melt's height is fixed by an assumed volume for each oxide, which the added thickness mostly repeats.", "note": "This is one small glass. Its step scatters from glass to glass by 0.6 to 1.2 V, depending on the layer, so only the mean of many is a prediction. A state's shares are as our DFT code divides it among the atoms, and another division would give other shares.", "caution": "Some of these results are doubtful; see the notes after them.", "zero_of_the_shifts": "The blank only adds HfO₂ to HfO₂, which should shift nothing, yet its vacuum step lies 0.26 ± 0.05 V from that of the stack with no layer, for an unknown cause. So the zero of these shifts is unsure by about that much, and those from the blank were mostly more negative than the measured ones.", "threshold_shift_of_all_cells_V": {"mean": -1.34, "standard_error": 0.082, "cells": 127, "mean_from_the_stack_with_no_layer": -1.087}, "r2SCAN": {"vacuum_step_hafnia_less_silica_eV": -0.636, "slab_gap_eV": 3.737, "highest_filled_state_shares": {"Si": 0.0, "O": 0.95, "Hf": 0.03, "Dy": 0.01, "Na": 0.0}, "lowest_empty_state_shares": {"Si": 0.33, "O": 0.61, "Hf": 0.01, "Dy": 0.0, "Na": 0.04}, "threshold_shift_V": -1.23, "largest_force_left_eV_per_angstrom": 0.083, "dopants": {"Dy": {"effective_coordination_number": 5.3, "oxygen_bond_angstrom": 2.22, "share_of_its_oxygens_on_Si": 0.55, "share_of_its_oxygens_on_Hf": 0.55}, "Na": {"effective_coordination_number": 4.6, "oxygen_bond_angstrom": 2.348, "share_of_its_oxygens_on_Si": 0.79, "share_of_its_oxygens_on_Hf": 0.46}}, "Si_O_Si_bridges": 39, "oxygens_on_one_Si": 18, "O_O_bonds": 0}, "structure_from_the_learned_potentials": {"cell_angstrom": [10.5, 10.5, 29.0], "elements": "Si O O O O Si O Si O O O O O O O O Si O O O O Si Si O Si Si Si Si O O O O O O O O O Si O O O Si Si O O O Si O Si Si Si Si O O Si O O O O O O O Si Si O O Si Si O Si O O O O O O O Hf O O O O O O Hf Hf Hf Hf Hf Hf Hf O O Hf Hf Hf Hf Hf Hf Hf Hf Hf Hf O O O O O Hf O O O Hf O O Hf O O O O O O O O O O O O O Hf O O Hf O O O O O Hf O O O O O Dy Na Na Na Dy Na O Na O O O O O Na", "tags": "00000110011001011111111110001000100000011011111001110100100101001111111022111212111212111222212111111221221221112122111222122212221122221112211211111111111111", "positions_angstrom": [[9.438, 1.567, 7.603], [3.667, 6.087, 7.762], [10.252, 8.343, 5.982], [7.912, 2.169, 7.756], [0.241, 3.894, 8.884], [1.187, 8.022, 14.033], [5.79, 8.706, 15.654], [0.986, 3.529, 7.511], [6.335, 0.138, 7.517], [10.338, 0.932, 18.563], [4.928, 0.616, 11.688], [3.45, 8.221, 9.286], [4.907, 9.695, 5.626], [9.862, 0.652, 11.319], [9.073, 8.654, 8.482], [6.472, 4.346, 13.682], [5.134, 4.167, 12.815], [7.706, 9.675, 12.328], [1.6, 6.128, 9.74], [8.92, 7.327, 12.778], [1.808, 9.057, 12.933], [5.011, 7.019, 11.592], [2.509, 2.864, 13.976], [1.554, 4.009, 13.231], [0.282, 5.334, 9.749], [6.342, 1.71, 7.873], [2.511, 9.424, 8.696], [1.383, 8.343, 6.186], [4.002, 3.567, 13.814], [2.467, 2.821, 7.633], [5.47, 8.047, 7.566], [5.261, 2.635, 7.056], [9.609, 4.708, 13.785], [9.355, 0.16, 6.822], [1.267, 4.969, 6.837], [10.402, 2.577, 6.747], [9.43, 6.233, 9.222], [3.481, 10.419, 6.037], [10.253, 1.352, 8.997], [1.749, 10.334, 9.831], [5.234, 6.698, 9.974], [2.72, 5.62, 6.516], [7.281, 8.558, 16.232], [10.368, 4.825, 11.296], [5.963, 1.802, 9.448], [6.424, 7.25, 12.455], [4.637, 9.812, 16.078], [7.583, 8.795, 6.237], [6.082, 9.27, 6.702], [5.864, 1.75, 11.068], [7.769, 8.094, 12.032], [9.26, 7.758, 9.735], [2.229, 6.995, 5.752], [10.429, 8.806, 14.636], [9.071, 9.065, 6.893], [2.196, 9.582, 5.467], [7.459, 1.641, 11.596], [1.453, 8.596, 7.792], [3.56, 4.339, 5.849], [7.834, 7.888, 10.446], [3.37, 10.364, 7.678], [10.351, 8.84, 10.412], [4.518, 7.212, 8.575], [3.714, 2.834, 6.536], [7.872, 7.094, 15.864], [4.509, 5.616, 12.308], [8.509, 0.565, 12.259], [0.364, 5.068, 12.854], [3.906, 10.04, 14.678], [0.118, 10.478, 10.062], [5.384, 3.234, 11.521], [3.457, 1.497, 5.606], [0.247, 9.762, 21.506], [3.751, 1.988, 21.714], [0.758, 6.352, 18.93], [9.046, 8.842, 19.75], [2.31, 0.524, 18.866], [7.25, 0.516, 23.095], [5.492, 3.174, 19.884], [7.246, 9.762, 21.508], [5.278, 0.724, 16.55], [7.09, 3.343, 17.765], [1.981, 3.667, 19.861], [5.498, 6.923, 23.526], [7.108, 4.564, 19.434], [3.749, 0.514, 23.094], [9.916, 0.15, 15.306], [7.084, 9.664, 19.429], [1.738, 7.04, 17.153], [1.998, 8.353, 21.991], [8.999, 3.106, 22.01], [8.996, 4.48, 23.48], [1.999, 1.666, 23.53], [8.939, 2.203, 17.997], [5.498, 8.353, 21.99], [0.476, 9.75, 19.319], [3.458, 10.187, 12.826], [5.606, 1.918, 18.145], [1.765, 1.956, 17.421], [3.785, 4.456, 19.198], [3.726, 9.678, 19.357], [7.247, 5.773, 23.105], [3.748, 5.773, 23.105], [5.512, 5.618, 19.185], [8.997, 6.922, 23.526], [5.497, 9.727, 23.458], [7.183, 8.379, 17.86], [1.996, 4.48, 23.479], [5.499, 3.105, 22.011], [3.192, 5.78, 17.796], [3.761, 2.838, 17.91], [0.51, 8.668, 17.664], [0.248, 5.772, 23.104], [1.134, 0.615, 16.158], [3.746, 4.513, 21.526], [0.249, 0.516, 23.094], [5.294, 0.458, 19.443], [5.443, 8.5, 19.884], [2.096, 8.586, 19.902], [0.247, 4.514, 21.524], [5.498, 4.481, 23.479], [7.248, 4.515, 21.524], [0.2, 6.167, 16.413], [0.248, 1.991, 21.715], [9.001, 9.725, 23.459], [1.997, 6.922, 23.524], [3.866, 9.099, 17.35], [3.748, 7.236, 21.709], [0.247, 7.236, 21.707], [8.998, 8.352, 21.991], [8.961, 3.25, 19.882], [9.03, 1.018, 13.68], [2.0, 3.105, 22.011], [8.999, 1.665, 23.532], [7.248, 7.236, 21.708], [7.25, 1.991, 21.716], [9.138, 1.968, 16.081], [8.263, 9.776, 15.989], [0.166, 4.604, 19.429], [5.501, 1.665, 23.533], [1.999, 9.728, 23.459], [0.284, 3.377, 17.793], [8.731, 5.603, 18.986], [3.743, 9.761, 21.506], [9.303, 7.234, 17.784], [1.966, 7.665, 11.169], [0.074, 4.017, 15.655], [5.134, 7.179, 17.776], [7.912, 5.945, 14.027], [9.208, 2.937, 10.524], [2.145, 2.93, 15.549], [3.099, 5.759, 14.21], [2.243, 7.569, 15.205], [1.011, 6.566, 13.147], [2.502, 1.458, 13.191], [7.518, 0.84, 18.446], [4.11, 8.277, 11.962], [7.354, 2.356, 14.735]]}, "structure_after_r2SCAN": {"cell_angstrom": [10.5, 10.5, 29.0], "elements": "Si O O O O Si O Si O O O O O O O O Si O O O O Si Si O Si Si Si Si O O O O O O O O O Si O O O Si Si O O O Si O Si Si Si Si O O Si O O O O O O O Si Si O O Si Si O Si O O O O O O O Hf O O O O O O Hf Hf Hf Hf Hf Hf Hf O O Hf Hf Hf Hf Hf Hf Hf Hf Hf Hf O O O O O Hf O O O Hf O O Hf O O O O O O O O O O O O O Hf O O Hf O O O O O Hf O O O O O Dy Na Na Na Dy Na O Na O O O O O Na", "tags": "00000110011001011111111110001000100000011011111001110100100101001111111022111212111212111222212111111221221221112122111222122212221122221112211211111111111111", "positions_angstrom": [[9.438, 1.567, 7.603], [3.667, 6.087, 7.762], [10.252, 8.343, 5.982], [7.912, 2.169, 7.756], [0.241, 3.894, 8.884], [1.122, 7.975, 14.029], [5.653, 8.58, 15.652], [0.986, 3.529, 7.511], [6.335, 0.138, 7.517], [10.204, 0.811, 18.559], [4.895, 0.538, 11.664], [3.45, 8.221, 9.286], [4.907, 9.695, 5.626], [9.813, 0.608, 11.302], [9.073, 8.654, 8.482], [6.449, 4.32, 13.659], [5.097, 4.118, 12.819], [7.698, 9.602, 12.359], [1.597, 6.121, 9.71], [8.901, 7.219, 12.698], [1.763, 9.004, 12.928], [4.984, 6.97, 11.59], [2.482, 2.817, 13.987], [1.556, 3.976, 13.225], [0.278, 5.329, 9.746], [6.342, 1.71, 7.873], [2.511, 9.424, 8.696], [1.383, 8.343, 6.186], [3.981, 3.531, 13.849], [2.467, 2.821, 7.633], [5.47, 8.047, 7.566], [5.261, 2.635, 7.056], [9.59, 4.623, 13.755], [9.355, 0.16, 6.822], [1.267, 4.969, 6.837], [10.402, 2.577, 6.747], [9.43, 6.233, 9.222], [3.481, 10.419, 6.037], [10.253, 1.352, 8.997], [1.738, 10.324, 9.831], [5.219, 6.674, 9.968], [2.72, 5.62, 6.516], [7.146, 8.458, 16.231], [10.385, 4.794, 11.283], [5.945, 1.78, 9.446], [6.4, 7.192, 12.436], [4.498, 9.679, 16.092], [7.583, 8.795, 6.237], [6.082, 9.27, 6.702], [5.829, 1.687, 11.067], [7.742, 8.031, 12.01], [9.248, 7.753, 9.738], [2.229, 6.995, 5.752], [10.341, 8.754, 14.59], [9.071, 9.065, 6.893], [2.196, 9.582, 5.467], [7.416, 1.569, 11.607], [1.453, 8.596, 7.792], [3.56, 4.339, 5.849], [7.803, 7.894, 10.416], [3.37, 10.364, 7.678], [10.348, 8.815, 10.415], [4.518, 7.212, 8.575], [3.714, 2.834, 6.536], [7.762, 7.007, 15.861], [4.474, 5.557, 12.286], [8.478, 0.503, 12.266], [0.354, 5.018, 12.85], [3.795, 9.939, 14.677], [0.105, 10.455, 10.059], [5.337, 3.16, 11.542], [3.457, 1.497, 5.606], [0.089, 9.633, 21.519], [3.593, 1.859, 21.727], [0.56, 6.24, 18.919], [8.895, 8.714, 19.756], [2.166, 0.394, 18.871], [7.092, 0.387, 23.108], [5.344, 3.034, 19.897], [7.088, 9.632, 21.52], [5.134, 0.583, 16.583], [6.949, 3.215, 17.77], [1.826, 3.535, 19.87], [5.34, 6.794, 23.538], [6.954, 4.431, 19.446], [3.591, 0.385, 23.106], [9.803, 0.061, 15.33], [6.927, 9.539, 19.445], [1.574, 6.941, 17.163], [1.84, 8.224, 22.003], [8.841, 2.977, 22.023], [8.839, 4.351, 23.492], [1.842, 1.537, 23.543], [8.796, 2.08, 18.014], [5.341, 8.224, 22.003], [0.326, 9.628, 19.332], [3.407, 10.137, 12.824], [5.474, 1.791, 18.163], [1.635, 1.848, 17.444], [3.628, 4.324, 19.212], [3.577, 9.546, 19.37], [7.09, 5.643, 23.118], [3.59, 5.644, 23.117], [5.359, 5.477, 19.202], [8.84, 6.792, 23.538], [5.339, 9.598, 23.47], [7.033, 8.285, 17.855], [1.838, 4.351, 23.492], [5.341, 2.975, 22.024], [3.02, 5.667, 17.833], [3.624, 2.715, 17.927], [0.349, 8.563, 17.669], [0.09, 5.643, 23.116], [1.022, 0.515, 16.179], [3.588, 4.383, 21.538], [0.091, 0.387, 23.106], [5.145, 0.326, 19.454], [5.287, 8.367, 19.89], [1.944, 8.453, 19.906], [0.089, 4.385, 21.536], [5.34, 4.352, 23.492], [7.091, 4.385, 21.537], [0.042, 6.088, 16.389], [0.091, 1.862, 21.728], [8.843, 9.596, 23.471], [1.839, 6.793, 23.536], [3.719, 8.963, 17.354], [3.59, 7.107, 21.721], [0.089, 7.106, 21.72], [8.841, 8.222, 22.003], [8.818, 3.12, 19.89], [9.009, 0.968, 13.68], [1.842, 2.976, 22.023], [8.841, 1.536, 23.545], [7.09, 7.106, 21.72], [7.092, 1.861, 21.729], [9.02, 1.868, 16.097], [8.13, 9.671, 15.965], [0.006, 4.481, 19.439], [5.343, 1.536, 23.545], [1.841, 9.598, 23.471], [0.145, 3.272, 17.8], [8.57, 5.47, 18.996], [3.586, 9.632, 21.518], [9.145, 7.12, 17.807], [1.951, 7.619, 11.169], [-0.009, 3.916, 15.659], [4.989, 7.047, 17.802], [7.917, 5.883, 14.026], [9.248, 2.894, 10.59], [2.063, 2.833, 15.544], [3.074, 5.746, 14.196], [2.136, 7.499, 15.227], [0.978, 6.522, 13.136], [2.496, 1.429, 13.168], [7.383, 0.717, 18.48], [4.078, 8.221, 11.965], [7.338, 2.356, 14.684]]}, "notes_on_the_results": {"known_limit": "Where our DFT code holds a lanthanide's 4f shell in the core, it uses pslibrary's PAW files with an added f projector. That projector was set by agreement with VASP, so a repeat in VASP isn't wholly independent. "}, "run_times": ["melt and quench of 2 cells with the learned potential PET-MAD, 64 runs (158 atoms): 2,603 to 5,170 s each on 4 vCPUs (AMD EPYC, Intel Xeon).", "r²SCAN relaxation in our DFT code, 127 runs (158 atoms): 119 to 779 s each on 16 vCPUs (AMD EPYC, Intel Xeon).", "HSE06 single point in our DFT code, 4 runs (158 atoms): 431 to 1,361 s each on 16 vCPUs (AMD EPYC, Intel Xeon)."]}